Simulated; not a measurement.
{"molecule": "Co(CO)2(NO)(thf)", "what": "How dicarbonyl(nitrosyl)(tetrahydrofuran)cobalt ionises, takes up an electron and breaks into ions, in the gas", "formula": "C6H8CoNO4", "ligands": {"CO": "carbonyl", "NO": "nitrosyl", "thf": "tetrahydrofuran"}, "about": "Each species is calculated as one molecule in vacuum, in its lowest form found. Molecules are chosen to fill series, and some have never been made.", "series": ["The ions of Co(CO)2(NO)L (L neutral), in the gas", "Ions by the loss of CO from Co(CO)2(NO)L (L neutral), in the gas", "Ions by the loss of NO from Co(CO)2(NO)L (L neutral), in the gas", "Ions by the loss of L from Co(CO)2(NO)L (L neutral), in the gas"], "method": {"program": "PySCF 2.15.1, with density fitting. Our own code converges most of its orbitals, by direct minimisation, moves the atoms, and does some of its sums in a faster order.", "structures": "Relaxed in ωB97X-D3(BJ) and def2-TZVP (def2-SVP on C and H past 12 atoms), with core potentials beyond Kr, and with diffuse s and p functions for an anion. Differences of its forces gave the harmonic vibrations. Hirshfeld's charges and spins rest on spherical, spin-restricted Hartree–Fock atoms in their ground configurations, with fractional fillings.", "search": "A neutral's shapes, conformers and spins were searched with the learned potential OrbMol-v2, and then with DFT. Each ion was relaxed in its likely spins, first in def2-SVP, from the neutral's structure, from forms that the potential proposed and, with up to 8 atoms, from stretched and bent ones. It's the lowest form that any start reached, even if its bonds changed. Other isomers weren't searched for, and may lie lower.", "energies": "Differences of single points on those structures, with all electrons and scalar relativity (X2C), in x2c-TZVPPall with diffuse s, p and d functions (on H, x2c-TZVPall with a diffuse s). Each electronic state is the lowest found in ωB97X-D3(BJ), and the other methods start from it. Open shells are unrestricted, and so is a singlet where that was found to lower it. The main method is ωB97M-V, whose VV10 term is added after convergence, and B2GP-PLYP is a double hybrid. Each species has the spin that is lowest in ωB97M-V, unless all three other functionals put another lower. PBE0, and r²SCAN more so, tend to spread a hole or an extra electron too widely, which makes such ions too stable. An anion counts only if it holds its electron, in ωB97M-V and at its own structure, since the energy of one that doesn't depends on the basis.", "shared_terms": "Every method's value includes the same spin–orbit shift, from two-component X2C with Boettger's screening, in a split-valence basis, with 30% exact and 70% non-collinear Slater exchange, whose spin part is scaled where a transition metal's spin would otherwise change. In tests that scaling itself lowered a state by up to 0.14 eV (2% of an ionisation energy), and which states had it isn't recorded. The shift can also miss much of a degenerate level's lowering, which matters most in small radicals of heavy metals. Adiabatic values and thresholds are for 0 K, with the same unscaled zero-point energies. Vertical ones have none. An affinity is positive where the anion lies below the neutral.", "neutrals_whose_search_was_refined_in_PBE0-D3(BJ)_in_dft": ["Co(CO)2(NO)(thf)", "Co(CO)(NO)(thf)", "CO", "NO", "Co(CO)2(NO)", "THF"]}, "checks_against_measurements": ["On 24 measured vertical ionisation energies of transition metals' compounds (d⁰ and d¹⁰ halides and oxides, metallocenes and two carbonyls), ωB97M-V is off by a mean of 0.22 eV (2.3%), which passes the limit of 5% that was set beforehand, as do its trends. It had no case like this one, so this counts as unchecked.", "On 23 measured adiabatic ionisation energies of transition metals' compounds (small oxides, carbonyls, Cp compounds and three monofluorides), ωB97M-V is off by a mean of 0.22 eV (2.9%), which passes the limit of 5% that was set beforehand, as do its trends. It had no case like this one, so this counts as unchecked.", "On 36 measured adiabatic electron affinities of transition metals' compounds (mostly oxides and carbonyls, with only two halides), ωB97M-V is off by a mean of 0.20 eV (9.8%), which passes the limit of 12% that was set beforehand, as do its trends. It had no case like this one, so this counts as unchecked.", "On 14 measured vertical detachment energies (two thirds of them of metal halides' closed-shell anions), ωB97M-V is off by a mean of 0.13 eV (2.7%), but that is too few to judge. It gave no value for 1 more. Its mean signed error is -2.0%, and its largest is 0.22 eV. Its differences between related molecules are 17% off, and 5 of the 5 that are clearly not zero have the right sign. The other methods' mean errors are PBE0-D3(BJ) 11.1% on 14, r²SCAN-D4 15.0% on 14, B2GP-PLYP-D3(BJ) 5.4% on 14, CCSD(T) 1.2% on 14.", "On 16 measured thresholds of dissociative ionisation (of halomethanes, three hydrides and three carbonyls), ωB97M-V is off by a mean of 0.25 eV (2.1%), which passes the limit of 3% that was set beforehand, as do its trends. It had no case like this one, so this counts as unchecked.", "Vertical affinities and the other thresholds have no check of their own."], "check_of_the_search": "120 of these molecules, of up to 25 atoms, were drawn at random and calculated again from other starts, with twice the search. Of 63 main-group ones, 59 kept their ionisation energies and adiabatic affinity within 0.05 eV (about 0.5% of an ionisation energy), and in 1 a value changed by over 0.2 eV or only one search found the ion. Of 57 with a transition metal, 54 kept their ionisation energies and adiabatic affinity within 0.05 eV (about 0.5% of an ionisation energy), and in none a value changed by over 0.2 eV or only one search found the ion.", "check_in_a_second_code": "Psi4 1.11 repeated ωB97M-V's single points for 56 small molecules drawn at random, from its own first guess and with no search for the electronic state. Of 99 adiabatic ionisation energies and affinities, 88 agree within 0.02 eV (about 0.2% of an ionisation energy, or 1% of an affinity), and 9 differ by over 0.1 eV. In 8 of those Psi4's total energies are the higher, as they would be if it stopped in a higher state. The median difference is 0.3 meV. ", "doubts": ["Some of these results are doubtful; see the notes after them."], "ionisation": {"vertical_ionisation_energy": {"eV": {"ωB97M-V": 7.1, "PBE0-D3(BJ)": 7.23, "r²SCAN-D4": 7.43, "B2GP-PLYP-D3(BJ)": 7.79}, "agreement": "They agree on its sign, and span 0.69 eV (10% of ωB97M-V's).", "of_which_eV": {"spin–orbit": -0.01}}, "adiabatic_ionisation_energy": {"eV": {"ωB97M-V": 6.39, "PBE0-D3(BJ)": 6.6, "r²SCAN-D4": 7.04, "B2GP-PLYP-D3(BJ)": 7.03}, "agreement": "They agree on its sign, and span 0.65 eV (10% of ωB97M-V's).", "of_which_eV": {"zero-point": -0.02, "spin–orbit": 0.0}}, "the_ion's_relaxation_from_the_neutral's_structure_in_ωB97M-V_eV": -0.7, "the_orbital_that_is_emptied_in_ωB97M-V": {"percent_on": {"Co 3d": 52, "N 2p": 22, "O 2p": 18, "C 2p": 4}, "rms_radius_Å": 1.6, "note": "One of the two states is a broken-symmetry singlet, which can make this orbital too local.", "without_that_electron_it_is_a": "doublet"}}, "attachment": {"adiabatic_electron_affinity": {"the_ion_is": "loosely held pieces", "eV": {"ωB97M-V": 1.13, "PBE0-D3(BJ)": 1.35, "r²SCAN-D4": 1.53, "B2GP-PLYP-D3(BJ)": 1.11}, "agreement": "They agree on its sign, and span 0.42 eV (37% of ωB97M-V's).", "of_which_eV": {"zero-point": 0.04, "spin–orbit": 0.0}}, "anion's_vertical_detachment_energy": {"the_ion_is": "loosely held pieces", "eV": {"ωB97M-V": 2.18, "PBE0-D3(BJ)": 2.3, "r²SCAN-D4": 2.66, "B2GP-PLYP-D3(BJ)": 2.0}, "agreement": "They agree on its sign, and span 0.66 eV (30% of ωB97M-V's).", "of_which_eV": {"spin–orbit": 0.0}}, "the_extra_electron's_orbital_in_the_relaxed_anion_in_ωB97M-V": {"percent_on": {"Co 3d": 87, "Co 4s": 11}, "rms_radius_Å": 1.0, "note": "One of the two states is a broken-symmetry singlet, which can make this orbital too local.", "without_that_electron_it_is_a": "singlet"}, "notes": ["At the neutral's structure, Co(CO)2(NO)(thf)⁻ isn't bound in these calculations, so no vertical affinity is given.", "Co(CO)2(NO)(thf)⁻ has 1 stretched or broken Co–O bond (4.92 Å). Without the long bond, its pieces are C2CoNO3 (Hirshfeld charge -0.91) and C4H8O (Hirshfeld charge -0.09).", "A spectrum is unlikely to show the adiabatic value, since that form is so unlike the neutral, and a barrier may lie between them.", "With its dipole of 5.6 D in ωB97M-V, the neutral may hold an electron very weakly at its own structure, farther out than these bases reach."]}, "breaking": {"a_threshold_is": "The least energy that an electron has to bring, for two parts at rest in their lowest forms. An ion can appear later than that, since no barrier or rate of breaking is calculated, and attachment happens only at the molecule's resonances, which aren't calculated either. A negative threshold means that the step gives out energy. To break a bond into neutrals or an ion pair, an electron usually has to excite the molecule first, which can take several eV more than the energy given. Only the breaks that are listed were calculated, and another, such as one within a ligand or the loss of H2 or HX, may need less.", "breaks": [{"parts": [{"species": "Co(CO)(NO)(thf)", "name": "carbonyl(nitrosyl)(tetrahydrofuran)cobalt", "spins": {"Co(CO)(NO)(thf)": "singlet", "Co(CO)(NO)(thf)⁺": "doublet", "Co(CO)(NO)(thf)⁻": "doublet"}, "in_ωB97M-V_eV": {"adiabatic ionisation energy": 6.31, "adiabatic electron affinity, to Co(CO)(NO)(thf)⁻ (as loosely held pieces)": 0.79}, "notes": ["Co(CO)(NO)(thf)⁻ has 1 stretched or broken Co–O bond (4.69 Å). Without the long bond, its pieces are CCoNO2 (Hirshfeld charge -0.90) and C4H8O (Hirshfeld charge -0.10)."]}, {"species": "CO", "name": "carbon monoxide", "spins": {"CO": "singlet", "CO⁺": "doublet"}, "in_ωB97M-V_eV": {"adiabatic ionisation energy": 14.21}, "notes": ["No form of CO⁻ was found that holds its electron and lies less than 1 eV above CO, in ωB97X-D3(BJ) and without zero-point energy."]}], "thresholds": [{"bond dissociation energy at 0 K": "Co(CO)2(NO)(thf) → Co(CO)(NO)(thf) + CO", "eV": {"ωB97M-V": 0.94, "PBE0-D3(BJ)": 1.17, "r²SCAN-D4": 1.55, "B2GP-PLYP-D3(BJ)": 1.68}, "agreement": "They agree on its sign, and span 0.74 eV (79% of ωB97M-V's).", "of_which_eV": {"zero-point": -0.09, "spin–orbit": 0.0}}, {"dissociative ionisation": "e⁻ + Co(CO)2(NO)(thf) → Co(CO)(NO)(thf)⁺ + CO + 2 e⁻", "eV": {"ωB97M-V": 7.25, "PBE0-D3(BJ)": 7.6, "r²SCAN-D4": 8.32, "B2GP-PLYP-D3(BJ)": 8.04}, "agreement": "They agree on its sign, and span 1.07 eV (15% of ωB97M-V's).", "of_which_eV": {"zero-point": -0.11, "spin–orbit": 0.0}, "dissociation_energy_of_Co(CO)2(NO)(thf)⁺_into_these_in_ωB97M-V_eV": 0.86}, {"dissociative ionisation": "e⁻ + Co(CO)2(NO)(thf) → Co(CO)(NO)(thf) + CO⁺ + 2 e⁻", "eV": {"ωB97M-V": 15.16, "PBE0-D3(BJ)": 15.15, "r²SCAN-D4": 15.38, "B2GP-PLYP-D3(BJ)": 15.71}, "agreement": "They agree on its sign, and span 0.56 eV (4% of ωB97M-V's).", "of_which_eV": {"zero-point": -0.08, "spin–orbit": 0.0}, "dissociation_energy_of_Co(CO)2(NO)(thf)⁺_into_these_in_ωB97M-V_eV": 8.77}, {"dissociative attachment": "e⁻ + Co(CO)2(NO)(thf) → Co(CO)(NO)(thf)⁻ (as loosely held pieces) + CO", "eV": {"ωB97M-V": 0.15, "PBE0-D3(BJ)": 0.35, "r²SCAN-D4": 0.89, "B2GP-PLYP-D3(BJ)": 0.55}, "agreement": "They agree on its sign, and span 0.74 eV (493% of ωB97M-V's).", "of_which_eV": {"zero-point": -0.14, "spin–orbit": -0.01}, "dissociation_energy_of_Co(CO)2(NO)(thf)⁻_into_these_in_ωB97M-V_eV": 1.28}, {"ion pair": "e⁻ + Co(CO)2(NO)(thf) → Co(CO)(NO)(thf)⁻ (as loosely held pieces) + CO⁺ + e⁻", "eV": {"ωB97M-V": 14.36, "PBE0-D3(BJ)": 14.32, "r²SCAN-D4": 14.72, "B2GP-PLYP-D3(BJ)": 14.58}, "agreement": "They agree on its sign, and span 0.40 eV (3% of ωB97M-V's).", "of_which_eV": {"zero-point": -0.13, "spin–orbit": -0.01}}]}, {"parts": [{"species": "Co(CO)2(thf)", "name": "dicarbonyl(tetrahydrofuran)cobalt", "spins": {"Co(CO)2(thf)": "doublet", "Co(CO)2(thf)⁺": "triplet", "Co(CO)2(thf)⁻": "triplet"}, "in_ωB97M-V_eV": {"adiabatic ionisation energy": 5.45, "adiabatic electron affinity, to Co(CO)2(thf)⁻ (as loosely held pieces)": 0.26}, "notes": ["Co(CO)2(thf)⁻ has 1 stretched or broken Co–O bond (4.65 Å). Without the long bond, its pieces are C2CoO2 (Hirshfeld charge -0.91) and C4H8O (Hirshfeld charge -0.09)."]}, {"species": "NO", "name": "nitric oxide", "spins": {"NO": "doublet", "NO⁺": "singlet", "NO⁻": "triplet"}, "in_ωB97M-V_eV": {"adiabatic ionisation energy": 9.35, "adiabatic electron affinity": 0.11}}], "thresholds": [{"bond dissociation energy at 0 K": "Co(CO)2(NO)(thf) → Co(CO)2(thf) + NO", "eV": {"ωB97M-V": 1.72, "PBE0-D3(BJ)": 1.89, "r²SCAN-D4": 2.41, "B2GP-PLYP-D3(BJ)": 2.05}, "agreement": "They agree on its sign, and span 0.69 eV (40% of ωB97M-V's).", "of_which_eV": {"zero-point": -0.09, "spin–orbit": -0.01}}, {"dissociative ionisation": "e⁻ + Co(CO)2(NO)(thf) → Co(CO)2(thf)⁺ + NO + 2 e⁻", "eV": {"ωB97M-V": 7.17, "PBE0-D3(BJ)": 7.59, "r²SCAN-D4": 8.59, "B2GP-PLYP-D3(BJ)": 7.19}, "agreement": "They agree on its sign, and span 1.42 eV (20% of ωB97M-V's).", "of_which_eV": {"zero-point": -0.09, "spin–orbit": -0.01}, "dissociation_energy_of_Co(CO)2(NO)(thf)⁺_into_these_in_ωB97M-V_eV": 0.78}, {"dissociative ionisation": "e⁻ + Co(CO)2(NO)(thf) → Co(CO)2(thf) + NO⁺ + 2 e⁻", "eV": {"ωB97M-V": 11.07, "PBE0-D3(BJ)": 11.46, "r²SCAN-D4": 12.0, "B2GP-PLYP-D3(BJ)": 11.38}, "agreement": "They agree on its sign, and span 0.93 eV (8% of ωB97M-V's).", "of_which_eV": {"zero-point": -0.06, "spin–orbit": -0.01}, "dissociation_energy_of_Co(CO)2(NO)(thf)⁺_into_these_in_ωB97M-V_eV": 4.68}, {"dissociative attachment": "e⁻ + Co(CO)2(NO)(thf) → Co(CO)2(thf)⁻ (as loosely held pieces) + NO", "eV": {"ωB97M-V": 1.46, "PBE0-D3(BJ)": 1.49, "r²SCAN-D4": 2.02, "B2GP-PLYP-D3(BJ)": 1.5}, "agreement": "They agree on its sign, and span 0.56 eV (38% of ωB97M-V's).", "of_which_eV": {"zero-point": -0.13, "spin–orbit": 0.0}, "dissociation_energy_of_Co(CO)2(NO)(thf)⁻_into_these_in_ωB97M-V_eV": 2.59}, {"dissociative attachment": "e⁻ + Co(CO)2(NO)(thf) → Co(CO)2(thf) + NO⁻", "eV": {"ωB97M-V": 1.61, "PBE0-D3(BJ)": 1.69, "r²SCAN-D4": 2.12, "B2GP-PLYP-D3(BJ)": 1.99}, "agreement": "They agree on its sign, and span 0.51 eV (32% of ωB97M-V's).", "of_which_eV": {"zero-point": -0.13, "spin–orbit": -0.01}, "dissociation_energy_of_Co(CO)2(NO)(thf)⁻_into_these_in_ωB97M-V_eV": 2.74}, {"ion pair": "e⁻ + Co(CO)2(NO)(thf) → Co(CO)2(thf)⁺ + NO⁻ + e⁻", "eV": {"ωB97M-V": 7.06, "PBE0-D3(BJ)": 7.39, "r²SCAN-D4": 8.29, "B2GP-PLYP-D3(BJ)": 7.13}, "agreement": "They agree on its sign, and span 1.23 eV (17% of ωB97M-V's).", "of_which_eV": {"zero-point": -0.12, "spin–orbit": 0.0}}]}, {"parts": [{"species": "Co(CO)2(NO)", "name": "dicarbonyl(nitrosyl)cobalt", "spins": {"Co(CO)2(NO)": "singlet", "Co(CO)2(NO)⁺": "doublet", "Co(CO)2(NO)⁻": "doublet"}, "in_ωB97M-V_eV": {"adiabatic ionisation energy": 7.26, "adiabatic electron affinity": 1.56}}, {"species": "THF", "name": "tetrahydrofuran", "spins": {"THF": "singlet", "THF⁺": "doublet"}, "in_ωB97M-V_eV": {"adiabatic ionisation energy": 9.22}, "notes": ["No form of THF⁻ was found that holds its electron and lies less than 1 eV above THF, in ωB97X-D3(BJ) and without zero-point energy."]}], "thresholds": [{"bond dissociation energy at 0 K": "Co(CO)2(NO)(thf) → Co(CO)2(NO) + THF", "eV": {"ωB97M-V": 0.75, "PBE0-D3(BJ)": 0.73, "r²SCAN-D4": 0.86, "B2GP-PLYP-D3(BJ)": 0.83}, "agreement": "They agree on its sign, and span 0.13 eV (17% of ωB97M-V's).", "of_which_eV": {"zero-point": -0.05, "spin–orbit": 0.0}}, {"dissociative ionisation": "e⁻ + Co(CO)2(NO)(thf) → Co(CO)2(NO)⁺ + THF + 2 e⁻", "eV": {"ωB97M-V": 8.02, "PBE0-D3(BJ)": 8.3, "r²SCAN-D4": 8.96, "B2GP-PLYP-D3(BJ)": 8.13}, "agreement": "They agree on its sign, and span 0.94 eV (12% of ωB97M-V's).", "of_which_eV": {"zero-point": -0.07, "spin–orbit": 0.0}, "dissociation_energy_of_Co(CO)2(NO)(thf)⁺_into_these_in_ωB97M-V_eV": 1.63}, {"dissociative ionisation": "e⁻ + Co(CO)2(NO)(thf) → Co(CO)2(NO) + THF⁺ + 2 e⁻", "eV": {"ωB97M-V": 9.98, "PBE0-D3(BJ)": 9.79, "r²SCAN-D4": 9.77, "B2GP-PLYP-D3(BJ)": 10.15}, "agreement": "They agree on its sign, and span 0.38 eV (4% of ωB97M-V's).", "of_which_eV": {"zero-point": -0.15, "spin–orbit": 0.0}, "dissociation_energy_of_Co(CO)2(NO)(thf)⁺_into_these_in_ωB97M-V_eV": 3.59}, {"dissociative attachment": "e⁻ + Co(CO)2(NO)(thf) → Co(CO)2(NO)⁻ + THF", "eV": {"ωB97M-V": -0.8, "PBE0-D3(BJ)": -1.03, "r²SCAN-D4": -1.19, "B2GP-PLYP-D3(BJ)": -0.84}, "agreement": "They agree on its sign, and span 0.39 eV (49% of ωB97M-V's).", "of_which_eV": {"zero-point": -0.06, "spin–orbit": 0.0}, "dissociation_energy_of_Co(CO)2(NO)(thf)⁻_into_these_in_ωB97M-V_eV": 0.33}, {"ion pair": "e⁻ + Co(CO)2(NO)(thf) → Co(CO)2(NO)⁻ + THF⁺ + e⁻", "eV": {"ωB97M-V": 8.42, "PBE0-D3(BJ)": 8.02, "r²SCAN-D4": 7.73, "B2GP-PLYP-D3(BJ)": 8.48}, "agreement": "They agree on its sign, and span 0.75 eV (9% of ωB97M-V's).", "of_which_eV": {"zero-point": -0.15, "spin–orbit": 0.0}}]}], "notes": ["In ωB97M-V the lowest dissociative ionisation here is e⁻ + Co(CO)2(NO)(thf) → Co(CO)2(thf)⁺ + NO + 2 e⁻, at 7.17 eV. Another is lower in r²SCAN-D4.", "In ωB97M-V the lowest dissociative attachment here is e⁻ + Co(CO)2(NO)(thf) → Co(CO)2(NO)⁻ + THF, at -0.80 eV. It's the lowest in the other methods too."]}, "structures": [{"species": "Co(CO)2(NO)(thf)", "spin": "singlet", "⟨S²⟩_in_ωB97M-V": 1.19, "in_ωB97X-D3(BJ)": {"parts": [{"part": "Co", "count": 1, "Hirshfeld_charge_e": 0.03, "Hirshfeld_spin": -1.33}, {"part": "CO", "count": 2, "distances_Å": {"Co–C": 1.838}, "Hirshfeld_charge_e": -0.02, "Hirshfeld_spin": 0.06}, {"part": "NO", "count": 1, "distances_Å": {"Co–N": 1.717}, "Hirshfeld_charge_e": -0.21, "Hirshfeld_spin": 1.23}, {"part": "thf", "count": 1, "distances_Å": {"Co–O": 2.134}, "Hirshfeld_charge_e": 0.21, "Hirshfeld_spin": -0.01}], "angles_degrees": {"C–Co–C": [104], "C–Co–N": [119, 120], "C–Co–O": [99, 101], "N–Co–O": [111]}, "zero_point_energy_eV": 3.885, "atoms_Å": "Co 0.000 0.000 0.000; C -1.500 -0.868 -0.611; O -2.418 -1.470 -0.922; C 1.368 -0.703 -1.020; O 2.222 -1.198 -1.592; N 0.205 0.203 1.693; O 0.321 0.295 2.860; C -1.035 4.071 -1.203; C -0.798 3.470 -2.610; C -0.614 1.971 -2.347; O -0.211 1.886 -0.976; C -1.000 2.856 -0.272; H -1.993 4.607 -1.127; H -0.236 4.779 -0.943; H 0.103 3.898 -3.071; H -1.639 3.653 -3.295; H 0.168 1.493 -2.952; H -1.559 1.414 -2.481; H -2.009 2.439 -0.100; H -0.518 3.030 0.699"}}, {"species": "Co(CO)2(NO)(thf)⁺", "spin": "doublet", "⟨S²⟩_in_ωB97M-V": 1.55, "starts_relaxed": {"by the learned potential": 26, "by DFT": 3}, "in_ωB97X-D3(BJ)": {"parts": [{"part": "Co", "count": 1, "Hirshfeld_charge_e": 0.2, "Hirshfeld_spin": 1.79}, {"part": "CO", "count": 1, "distances_Å": {"Co–C": 1.943}, "Hirshfeld_charge_e": 0.16, "Hirshfeld_spin": 0.0}, {"part": "CO", "count": 1, "distances_Å": {"Co–C": 1.973}, "Hirshfeld_charge_e": 0.17, "Hirshfeld_spin": 0.01}, {"part": "NO", "count": 1, "distances_Å": {"Co–N": 1.81}, "Hirshfeld_charge_e": 0.12, "Hirshfeld_spin": -0.86}, {"part": "thf", "count": 1, "distances_Å": {"Co–O": 1.991}, "Hirshfeld_charge_e": 0.35, "Hirshfeld_spin": 0.06}], "angles_degrees": {"C–Co–C": [99], "C–Co–N": [101, 108], "C–Co–O": [102, 115], "N–Co–O": [127]}, "zero_point_energy_eV": 3.862, "atoms_Å": "Co 0.000 0.000 0.000; C 0.400 1.875 -0.319; O 0.663 2.946 -0.540; C 1.567 -0.481 1.098; O 2.446 -0.727 1.755; N 0.341 -0.921 -1.520; O 0.805 -1.034 -2.553; C -3.693 0.816 2.082; C -3.469 -0.669 2.384; C -2.528 -1.091 1.267; O -1.722 0.102 0.993; C -2.314 1.276 1.636; H -4.051 1.384 2.952; H -4.423 0.942 1.268; H -2.987 -0.800 3.366; H -4.399 -1.255 2.379; H -1.841 -1.906 1.538; H -3.063 -1.351 0.341; H -2.328 2.090 0.899; H -1.667 1.553 2.483"}}, {"species": "Co(CO)2(NO)(thf)⁻", "spin": "doublet", "⟨S²⟩_in_ωB97M-V": 1.38, "starts_relaxed": {"by the learned potential": 26, "by DFT": 3}, "in_ωB97X-D3(BJ)": {"parts": [{"part": "Co", "count": 1, "Hirshfeld_charge_e": -0.11, "Hirshfeld_spin": -0.77}, {"part": "CO", "count": 2, "distances_Å": {"Co–C": 1.763}, "Hirshfeld_charge_e": -0.23, "Hirshfeld_spin": 0.23}, {"part": "NO", "count": 1, "distances_Å": {"Co–N": 1.707}, "Hirshfeld_charge_e": -0.34, "Hirshfeld_spin": 1.27}, {"part": "thf", "count": 1, "distances_Å": {"Co–O": 4.923}, "Hirshfeld_charge_e": -0.09, "Hirshfeld_spin": 0.04}], "angles_degrees": {"C–Co–C": [101], "C–Co–N": [129], "C–Co–O": [83, 124], "N–Co–O": [68]}, "zero_point_energy_eV": 3.844, "atoms_Å": "Co 0.000 0.000 0.000; C -1.499 -0.621 -0.689; O -2.481 -1.028 -1.164; C 1.157 -0.383 -1.273; O 1.901 -0.623 -2.136; N 0.250 0.804 1.485; O 0.414 1.401 2.511; C -0.505 3.869 -0.109; C -0.125 3.295 -1.494; C 1.394 3.505 -1.560; O 1.677 4.581 -0.666; C 0.841 4.335 0.465; H -0.970 3.108 0.534; H -1.202 4.716 -0.208; H -0.634 3.842 -2.304; H -0.381 2.227 -1.574; H 1.770 3.785 -2.556; H 1.919 2.591 -1.224; H 1.283 3.543 1.097; H 0.783 5.266 1.050"}}], "notes_on_the_results": {"doubts": ["ωB97M-V lies 0.35 eV outside the other functionals' range for e⁻ + Co(CO)2(NO)(thf) → Co(CO)(NO)(thf)⁺ + CO + 2 e⁻ (and over 0.3 eV for 1 more threshold), so the main value is unsure. In smaller compounds of transition metals where it did so, CCSD(T) usually lay towards the others.", "In ωB97M-V, Co(CO)2(NO)(thf) is a mixture of spins (⟨S²⟩ is 1.19, against 0.00 for a pure singlet), and no energy is corrected for that.", "In ωB97M-V, Co(CO)2(NO)(thf)⁺ is a mixture of spins (⟨S²⟩ is 1.55, against 0.75 for a pure doublet), and no energy is corrected for that.", "In ωB97M-V, Co(CO)2(NO)(thf)⁻ is a mixture of spins (⟨S²⟩ is 1.38, against 0.75 for a pure doublet), and no energy is corrected for that.", "In ωB97M-V, Co(CO)(NO)(thf) is a mixture of spins (⟨S²⟩ is 1.38, against 0.00 for a pure singlet), and no energy is corrected for that.", "In ωB97M-V, Co(CO)(NO)(thf)⁺ is a mixture of spins (⟨S²⟩ is 1.65, against 0.75 for a pure doublet), and no energy is corrected for that.", "In ωB97M-V, Co(CO)(NO)(thf)⁻ is a mixture of spins (⟨S²⟩ is 2.07, against 0.75 for a pure doublet), and no energy is corrected for that.", "In the reference determinant of B2GP-PLYP-D3(BJ), Co(CO)2(thf) is a mixture of spins (⟨S²⟩ is 1.65, against 0.75 for a pure doublet), which makes B2GP-PLYP-D3(BJ) less sure.", "The methods disagree on the spin of Co(CO)2(thf)⁻: the singlet is lower in r²SCAN-D4 and B2GP-PLYP-D3(BJ), by up to 3.39 eV. The relaxed Co(CO)2(thf)⁻ is taken as the triplet in every method.", "In the reference determinant of B2GP-PLYP-D3(BJ), Co(CO)2(thf)⁻ is a mixture of spins (⟨S²⟩ is 2.44, against 2.00 for a pure triplet), which makes B2GP-PLYP-D3(BJ) less sure.", "In ωB97M-V, Co(CO)2(NO) is a mixture of spins (⟨S²⟩ is 1.17, against 0.00 for a pure singlet), and no energy is corrected for that.", "In ωB97M-V, Co(CO)2(NO)⁺ is a mixture of spins (⟨S²⟩ is 1.47, against 0.75 for a pure doublet), and no energy is corrected for that.", "In ωB97M-V, Co(CO)2(NO)⁻ is a mixture of spins (⟨S²⟩ is 1.39, against 0.75 for a pure doublet), and no energy is corrected for that.", "In ωB97M-V, Co(CO)2(NO)(thf)⁺ at the neutral's structure is a mixture of spins (⟨S²⟩ is 1.49, against 0.75 for a pure doublet), and no energy is corrected for that.", "In B2GP-PLYP-D3(BJ), Co(CO)2(NO)(thf)⁺ at the neutral's structure slid away from the electronic state that it started in.", "In ωB97M-V, Co(CO)2(NO)(thf) at the anion's structure is a mixture of spins (⟨S²⟩ is 1.42, against 0.00 for a pure singlet), and no energy is corrected for that."]}, "run_times": ["ωB97X-D3(BJ) relaxations of a neutral species, with its vibrations, and its single points in four functionals and with spin–orbit coupling, and its ions at that structure, its Hartree–Fock orbitals and its dipole in small fields, in PySCF (20 atoms): 2,628 s on 16 vCPUs (Intel Xeon).", "search over the ions' shapes, conformers and spins, with the learned potential OrbMol-v2, 5 runs (7 to 20 atoms): 20 to 158 s each on 4 vCPUs (AMD EPYC, Intel Xeon).", "ωB97X-D3(BJ) relaxations of a cation, with its vibrations, and its single points in four functionals and with spin–orbit coupling, in PySCF (20 atoms): 3,102 s on 16 vCPUs (Intel Xeon).", "ωB97X-D3(BJ) relaxations of an anion, with its vibrations, and its single points in four functionals and with spin–orbit coupling, in PySCF (20 atoms): 4,237 s on 16 vCPUs (Intel Xeon).", "ωB97X-D3(BJ) relaxations of a neutral species, with its vibrations, and its single points in four functionals and with spin–orbit coupling, and its ions at that structure, its Hartree–Fock orbitals and its dipole in small fields, in PySCF, 3 runs (7 to 18 atoms): 1,044 to 4,803 s each on 8 vCPUs (AMD EPYC).", "ωB97X-D3(BJ) relaxations of a cation, with its vibrations, and its single points in four functionals and with spin–orbit coupling, in PySCF, 3 runs (7 to 18 atoms): 1,093 to 3,474 s each on 8 vCPUs (AMD EPYC).", "ωB97X-D3(BJ) relaxations of an anion, with its vibrations, and its single points in four functionals and with spin–orbit coupling, in PySCF, 3 runs (7 to 18 atoms): 1,281 to 8,276 s each on 8 vCPUs (AMD EPYC).", "ωB97X-D3(BJ) relaxations of a neutral species, with its vibrations, and its single points in four functionals and with spin–orbit coupling, and its ions at that structure, its Hartree–Fock orbitals and its dipole in small fields, in PySCF, 3 runs (2 to 13 atoms): 21 to 278 s each on 4 vCPUs (AMD EPYC).", "ωB97X-D3(BJ) relaxations of a cation, with its vibrations, and its single points in four functionals and with spin–orbit coupling, in PySCF, 3 runs (2 to 13 atoms): 20 to 252 s each on 4 vCPUs (AMD EPYC).", "ωB97X-D3(BJ) relaxations of an anion, in PySCF, 2 runs (2 to 13 atoms): 14 to 40 s each on 4 vCPUs (AMD EPYC, Intel Xeon).", "search over shapes, conformers and spins, with the learned potential OrbMol-v2 (18 atoms): 44 s on 4 vCPUs (AMD EPYC).", "ωB97X-D3(BJ) relaxations of an anion, with its vibrations, and its single points in four functionals and with spin–orbit coupling, in PySCF (2 atoms): 55 s on 4 vCPUs (AMD EPYC).", "a repeat of two charges' ωB97M-V single points, for the orbital between them, in PySCF, 2 runs (20 atoms): 387 to 622 s each on 16 vCPUs (AMD EPYC, Intel Xeon)."]}